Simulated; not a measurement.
{"formula": "Pt2Te3", "space_group": "R-3m", "property": "Raman spectrum", "method": {"name": "harmonic modes at Γ, from force constants by displacements in r²SCAN+rVV10", "program": "The DFT code, with our own scripts for the modes and their symmetries", "known_error": "In our tests on 8 metals, half of 23 measured Raman lines were met within 2.1%, but three were 13 to 15% off."}, "notes": ["Only a few kinds of bond are examined in naming a mode's motion, so it may also stretch others.", "The lines' areas aren't calculated.", "The k-points can move a metal's low modes far: in our tests a denser mesh raised one by half in one metal, and made a large imaginary one real in another.", "The values leave out spin–orbit coupling."], "caution": "Some of these results are doubtful; see the notes after them.", "structure": {"cell": {"a": 4.012, "c": 51.682}, "sites": [["Pt", "6c", 0, 0, 0.0514], ["Pt", "6c", 0, 0, 0.1526], ["Te", "6c", 0, 0, 0.255], ["Te", "6c", 0, 0, 0.3585], ["Te", "6c", 0, 0, 0.4626]], "relaxed_in": "r²SCAN+rVV10", "starting_structure": "a calculated one from the Materials Project"}, "values": {"lines_allowed_by_symmetry": 10, "strongest_line_cm-1": null, "strongest_line_percent_of_area": null, "strongest_line_efficiency_1e-9_per_cm_per_sr": null, "total_efficiency_1e-9_per_cm_per_sr": null, "lines": [{"frequency_cm-1": 30, "symmetry": "Eg", "kinetic_energy_and_motion": "Te 54%, Pt 46%"}, {"frequency_cm-1": 39, "symmetry": "A1g", "kinetic_energy_and_motion": "Te 54%, Pt 46%"}, {"frequency_cm-1": 89, "symmetry": "Eg", "kinetic_energy_and_motion": "Te 64%, Pt 36%"}, {"frequency_cm-1": 116, "symmetry": "A1g", "kinetic_energy_and_motion": "Te 55%, Pt 45%"}, {"frequency_cm-1": 118, "symmetry": "Eg", "kinetic_energy_and_motion": "Te 99%"}, {"frequency_cm-1": 157, "symmetry": "A1g", "kinetic_energy_and_motion": "Te 100%"}, {"frequency_cm-1": 166, "symmetry": "A1g", "kinetic_energy_and_motion": "Pt 55%, Te 45%"}, {"frequency_cm-1": 174, "symmetry": "A1g", "kinetic_energy_and_motion": "Pt 54%, Te 46%; stretches Pt–Te"}, {"frequency_cm-1": 178, "symmetry": "Eg", "kinetic_energy_and_motion": "Pt 58%, Te 42%; stretches Pt–Te"}, {"frequency_cm-1": 178, "symmetry": "Eg", "kinetic_energy_and_motion": "Pt 60%, Te 40%; stretches Pt–Te"}], "optical_modes_by_where_symmetry_allows_them": {"Raman": "5A1g + 5Eg", "infrared": "4A2u + 4Eu"}}, "ground_state": {"method": "r²SCAN+rVV10", "program": "dft", "energy_above_hull_meV_per_atom": 0, "magnetic_order": "none"}, "notes_on_the_results": {"notes": ["In r²SCAN+rVV10 the crystal has no gap, so any laser would be in resonance.", "A separate calculation of its harmonic spectrum, by frozen waves, found no imaginary mode at its own wavevectors.", "The remaining notes are on the crystal's structure and ground state.", "The crystal's relaxation began in space group C2/m with 10 atoms in the primitive cell, and ended within 0.03 Å of the higher symmetry of space group R-3m."]}, "run_times": {"this_property": ["r²SCAN+rVV10 finite-difference Γ-point phonons with their ground state (10 atoms, 384 k-points): 15 min on 16 vCPUs (AMD EPYC)."]}}